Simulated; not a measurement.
{"formula": "Hf4ZnC2P", "space_group": "P-6m2", "property": "relaxed structure and formation energy", "method": {"name": "r²SCAN", "program": "dft", "known_error": "On alloys and other crystals with few anions or none in our tests, it missed measured formation enthalpies by 0.05 eV per atom and volumes by 1.5% on average. Its competing phases and elements may have used any of our builds. Put on one zero, their energies agreed within 0.13 meV per atom in nine of ten, but about one magnetic run in fifty ended in another state."}, "notes": ["A learned potential took the relaxation's first steps, and DFT finished it. No distortion of lower symmetry was looked for, except any that an order of spins or orbitals brings, so the crystal may be unstable against one.", "The values with spin–orbit coupling rest on a further run, with no atom moved. All the others leave it out.", "The hull is built from a list of measured and predicted phases of these elements, in the same method. Most of those were relaxed by a learned potential and then loosely by DFT, which in a few left the potential's cell as it was.", "In our tests the cohesive energies of 22 transition metals missed by 0.4 eV per atom on average, and a compound carries its elements' errors in proportion.", "The states at the Fermi level are averaged over about 0.1 eV.", "A label such as Hf1 counts that element's sites, in the structure's order.", "Our list of phases has no other structure of this formula, so none was compared."], "values": {"formation_energy_eV_per_atom": -0.905, "energy_above_hull_meV_per_atom": 98, "cohesive_energy_eV_per_atom": 6.6, "band_gap_eV": 0.0, "states_at_fermi_level_per_eV_per_atom": 0.44, "unenhanced_sommerfeld_coefficient_mJ_per_K2_per_mol_of_atoms": 1.03, "density_g_per_cm3": 11.0, "volume_Å3_per_atom": 15.75, "magnetic_order": "none", "formation_energy_with_spin_orbit_eV_per_atom": -0.906, "band_gap_with_spin_orbit_eV": 0.0, "states_at_fermi_level_with_spin_orbit_per_eV_per_atom": 0.44, "dimensions_of_bonding": 3, "is_polar": false, "nearest_neighbours_Å": {"Hf–C": 2.29, "Hf–P": 2.62, "Hf–Zn": 2.94}, "neighbours": {"Hf1": "3 C at 2.31 Å, 3 P at 2.62 Å and 10 Hf (3 at 3.17, 6 at 3.34 and 1 at 3.54 Å) [HfC₃P₃ octahedron, angles 79 to 94°]", "Hf2": "3 C at 2.29 Å, 3 Zn at 2.94 Å and 9 Hf (3 at 3.17 and 6 at 3.34 Å)", "Zn": "6 Hf at 2.94 Å", "C": "6 Hf (3 at 2.29 and 3 at 2.31 Å)", "P": "6 Hf at 2.62 Å"}, "shortest_distances_of_other_pairs_Å": {"Zn–Zn": 3.34}, "lowest_mixture_of_other_formulas": [{"formula": "Hf6C4P", "space_group": "Cmcm", "share_of_atoms": 0.688, "formation_energy_eV_per_atom": -1.119, "structure_is_by_analogy": true}, {"formula": "HfZn2", "space_group": "Fd-3m", "share_of_atoms": 0.188, "formation_energy_eV_per_atom": -0.288, "structure_is_from": "the Materials Project"}, {"formula": "HfP", "space_group": "P6_3/mmc", "share_of_atoms": 0.125, "formation_energy_eV_per_atom": -1.437, "structure_is_from": "the Materials Project"}], "energy_above_that_mixture_meV_per_atom": 98}, "structure": {"cell": {"a": 3.344, "c": 13.006}, "sites": [["Hf", "2g", 0, 0, 0.3638], ["Hf", "2h", "1/3", "2/3", 0.1705], ["Zn", "1a", 0, 0, 0], ["C", "2i", "2/3", "1/3", 0.2657], ["P", "1d", "1/3", "2/3", 0.5]], "relaxed_in": "r²SCAN", "before_relaxation": {"source": "a calculated one from the Open Quantum Materials Database", "space_group": "P-6m2", "cell": {"a": 3.342, "c": 13.116}, "sites": [["Hf", "2g", 0, 0, 0.3631], ["Hf", "2h", "1/3", "2/3", 0.1714], ["Zn", "1a", 0, 0, 0], ["C", "2i", "2/3", "1/3", 0.2653], ["P", "1d", "1/3", "2/3", 0.5]]}}, "notes_on_the_results": {"notes": ["Through its 3 C and 3 P, Hf1 shares a face with 1 Hf, edges with 9 Hf, and corners with 9 Hf (Hf–C/P–Hf 137 to 179°). Through its 3 C, Hf2 shares edges with 3 Hf, and corners with 9 Hf (Hf–C–Hf 94 to 179°). That count leaves out Zn.", "The formation energy is relative to hcp Hf, hcp Zn, graphite and black P (measured enthalpies usually start from red P or else from white P, which lies higher).", "No lower state came from starting with parallel spins."]}, "run_times": {"relaxation_and_ground_state": ["The learned potential PET-MAD, first guess at the structure, which DFT may not use (8 atoms): 20 s on 4 vCPUs (AMD EPYC).", "r²SCAN single point, 5 runs (8 atoms): from 8 s (363 k-points, light settings) to 22 s (900 k-points) on 4 vCPUs (AMD EPYC), summing to 81 s.", "r²SCAN relaxation (8 atoms, 363 k-points, 5 steps): 14 s on 4 vCPUs (AMD EPYC).", "r²SCAN single point with band energies (8 atoms, 432 k-points, bands at 150 k-points): 24 s on 4 vCPUs (AMD EPYC).", "r²SCAN single point with density of states (8 atoms, 243 k-points, 1,944-point k-mesh for the density of states): 19 s on 4 vCPUs (AMD EPYC).", "r²SCAN+SOC single point with density of states (8 atoms, 243 k-points, 1,944-point k-mesh for the density of states): 20 s on 16 vCPUs (AMD EPYC).", "Together these used 16 vCPU-minutes."]}}